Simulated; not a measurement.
{"formula": "CrRhAs", "space_group": "P-62m", "property": "optical response and colour of a metal", "method": {"name": "r²SCAN", "program": "dft", "known_error": "In our tests on 21 metals, its reflectance near 633 nm missed the measured one by 4 percentage points in the median, but by 19 to 28 in copper, TiN and AuAl₂, and in an earlier test by 38 in VN."}, "notes": ["The spectrum is that of independent particles, without local fields or spin–orbit coupling. The free electrons' damping isn't calculated, but taken as 0.1 eV. The transitions between bands are smeared by 0.1 eV, and their lifetimes, which would smooth peaks and dips, are left out.", "A reflectance is a flat surface's at normal incidence, and the colour is that of its mirror reflection in daylight. They and ε are means over polarisations. The film is free-standing and has that mean ε, and the sunlight is AM1.5G. The sphere is far smaller than the wavelength, and a value for a range is a mean over photon energy.", "These are the figures of the magnetic order that is given, and can change much with that order. The plasma energy and colour can be far off if the moments are false. Its magnetic order, with its orbitals, has less symmetry than the structure, and so adds to any difference between polarisations. Domains, or warmth, would average that part out.", "The lowest plasmon is taken as the first energy at which ε₁ rises through zero with an ε₂ under 2, or under 5 if that zero is sharp. The strongest peak of energy loss can lie far higher. Over 8 eV ε₁ often grazes zero, so the plasmon can be many eV wide, and another zero could have counted. Its energy hasn't been tested against measurement.", "The remaining notes are on the crystal's structure and ground state.", "r²SCAN can give a metal moments that are too large, or that the real one lacks, and can choose the wrong order.", "r²SCAN's large moments on Cr made several metals' volumes over 5% too large in our tests."], "caution": "The crystal's structure or ground state is in some doubt; see the notes after the results.", "structure": {"cell": {"a": 6.438, "c": 3.747}, "sites": [["Cr", "3f", 0.4086, 0, 0], ["Rh", "3g", 0.7448, 0, 0.5], ["As", "1a", 0, 0, 0], ["As", "2d", "1/3", "2/3", 0.5]], "relaxed_in": "r²SCAN", "starting_structure": "a measured one from the Crystallography Open Database"}, "values": {"unscreened_plasma_energy_of_free_electrons_eV": 1.78, "polarisation_of_plasmon_and_onset": "along c", "lowest_plasmon_eV": 21.61, "interband_onset_eV": null, "reflectance_percent": {"450 nm": 46, "550 nm": 50, "633 nm": 50, "650 nm": 50}, "permittivity_at_633_nm": {"ε1": 5.5, "ε2": 20}, "interband_ε2": {"0.5 eV": 50, "0.75 eV": 32, "1 eV": 28, "1.25 eV": 29, "1.5 eV": 25, "2 eV": 20, "3 eV": 14, "5 eV": 7.6}, "colour_CIELAB": {"L*": 76, "a*": -1, "b*": 3, "C*": 3}, "sunlight_absorbed_by_an_opaque_piece_percent": 48, "daylight_through_a_10_nm_film_percent": 24, "width_of_hyperbolic_range_eV": null, "absorption_of_a_small_sphere_in_water_um2_per_um3": {"400 to 700 nm": 14, "700 to 1350 nm": 4.5}, "mean_interband_ε2_from_800_to_2500_nm": 31}, "ground_state": {"method": "r²SCAN", "program": "dft", "energy_above_hull_meV_per_atom": 0, "magnetic_order": "antiferromagnetic"}, "notes_on_the_results": {"notes": ["The free electrons' plasma energy is 1.78 eV (1.3 across c and 2.5 along c). The plasmon is given for light polarised along c, where the crystal conducts best. That polarisation's ε₁ first rises through zero at 0.60 eV, but with an ε₂ of 31 that is too damped to count as a plasmon. The lowest zero that is sharp, or has little loss, is the plasmon at 21.61 eV.", "For light polarised along c, the ε₂ of the transitions between bands is already over 1 at 0.3 eV, the lowest energy that is looked at, so no onset is given. A clear window, in which it stays under 1 just above the plasmon, is looked for only where the plasmon lies under 5 eV.", "At 633 nm, depending on the polarisation, it reflects 48% across c and 52% along c, a contrast of 4 points.", "The absorption of a small sphere of it in water has no strong, clear peak between 0.5 and 5 eV, but rises to 54 μm² per μm³ by 5 eV. The sphere's plasmon needs ε₁ near −3.5 and a small ε₂.", "From 3.77 eV to 5.06 eV, ε₁ is negative for one polarisation and positive for another, and that is the widest of several such stretches. But to count as hyperbolic it has to be larger in size than ε₂ in both, and no such range is 0.05 eV wide. Within that stretch it comes nearest at 3.96 eV, where ε is −0.87 + 12i across c and 1.2 + 8.9i along c.", "The order of its spins splits polarisations that the structure makes alike, so its contrast between polarisations and any hyperbolic range may owe something to that order, and aren't given as values.", "The remaining notes are on the crystal's structure and ground state.", "Learned potentials relaxed some other structures of this formula and put them higher, and DFT didn't calculate them, so one may still be lower.", "A non-collinear magnetic order, of which none was calculated, is likely to be lower.", "In its magnetic order, a distortion strains the crystal by up to 0.3% and shifts atoms by up to 0.04 Å, which is averaged out in the structure that is given."]}, "run_times": {"this_property": ["r²SCAN single point with independent-particle optics (18 atoms, 336 k-points, 142 empty bands, spin-polarised): 4.6 h on 16 vCPUs (AMD EPYC)."]}}